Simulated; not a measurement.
{"formula": "Mg3Ag2Ga4", "space_group": "C2/m", "property": "relaxed structure and formation energy", "method": {"name": "r²SCAN", "program": "dft", "known_error": "On alloys and other crystals with few anions or none in our tests, it missed measured formation enthalpies by 0.05 eV per atom and volumes by 1.5% on average. Its competing phases and elements may have used any of our builds. Put on one zero, their energies agreed within 0.13 meV per atom in nine of ten, but about one magnetic run in fifty ended in another state."}, "notes": ["The hull is built from a list of measured and predicted phases of these elements, in the same method. Most of those were relaxed by a learned potential and then loosely by DFT, which in a few left the potential's cell as it was.", "In our tests the cohesive energies of 22 transition metals missed by 0.4 eV per atom on average, and a compound carries its elements' errors in proportion.", "The states at the Fermi level are averaged over about 0.1 eV.", "A label such as Mg1 counts that element's sites, in the structure's order.", "The formation energy is relative to hcp Mg, fcc Ag and α-Ga.", "Our list of phases has no other structure of this formula, so none was compared."], "structure": {"cell": {"a": 9.755, "b": 4.297, "c": 8.75, "beta": 115.03}, "sites": [["Mg", "2a", 0, 0, 0], ["Mg", "4i", 0.3174, 0, 0.3758], ["Ag", "4i", 0.411, 0, 0.7419], ["Ga", "4i", 0.0087, 0, 0.3598], ["Ga", "4i", 0.2509, 0, 0.9151]], "relaxed_in": "r²SCAN", "before_relaxation": {"source": "a calculated one from the Alexandria database", "space_group": "C2/m", "cell": {"a": 10.159, "b": 4.607, "c": 8.252, "beta": 119.08}, "sites": [["Mg", "2a", 0, 0, 0], ["Mg", "4i", 0.3252, 0, 0.3427], ["Ag", "4i", 0.4022, 0, 0.7324], ["Ga", "4i", 0.0374, 0, 0.3731], ["Ga", "4i", 0.27, 0, 0.9395]]}}, "values": {"formation_energy_eV_per_atom": -0.129, "energy_above_hull_meV_per_atom": 26, "cohesive_energy_eV_per_atom": 2.6, "band_gap_eV": 0.0, "states_at_fermi_level_per_eV_per_atom": 0.27, "unenhanced_sommerfeld_coefficient_mJ_per_K2_per_mol_of_atoms": 0.64, "density_g_per_cm3": 5.67, "volume_Å3_per_atom": 18.46, "magnetic_order": "none", "dimensions_of_bonding": 3, "is_polar": false, "nearest_neighbours_Å": {"Ga–Ga": 2.53, "Ag–Ga": 2.57, "Mg–Ga": 2.84}, "neighbours": {"Mg1": "8 Ga (2 at 2.84, 4 at 3.09 and 2 at 3.11 Å), 4 Ag at 2.97 Å and 2 Mg at 3.43 Å", "Mg2": "7 Ga at 2.89 to 3.18 Å, 4 Ag (1 at 2.94, 2 at 2.95 and 1 at 3.22 Å) and 2 Mg at 3.30 and 3.43 Å", "Ag": "3 Ga (2 at 2.57 and 1 at 2.60 Å) and 6 Mg at 2.94 to 3.22 Å", "Ga1": "2 Ga at 2.53 and 2.65 Å, 2 Ag at 2.57 Å and 6 Mg at 2.89 to 3.11 Å", "Ga2": "1 Ag at 2.60 Å, 3 Ga (2 at 2.62 and 1 at 2.65 Å) and 5 Mg (1 at 2.84, 2 at 3.09 and 2 at 3.18 Å)"}, "lowest_mixture_of_other_formulas": [{"formula": "MgAgGa", "space_group": "P-62m", "share_of_atoms": 0.5, "formation_energy_eV_per_atom": -0.156, "structure_is_by_analogy": true}, {"formula": "Mg2Ga5", "space_group": "I4/mmm", "share_of_atoms": 0.389, "formation_energy_eV_per_atom": -0.137, "structure_is_from": "the Materials Project"}, {"formula": "MgAg", "space_group": "Pm-3m", "share_of_atoms": 0.111, "formation_energy_eV_per_atom": -0.211, "structure_is_from": "the Materials Project"}], "energy_above_that_mixture_meV_per_atom": 26}, "notes_on_the_results": {"notes": ["DFT reaches this structure both by itself and after a learned potential has taken the relaxation's first steps. No distortion of lower symmetry was looked for, except any that an order of spins or orbitals brings, so the crystal may be unstable against one.", "No moments survive from a start with parallel spins."]}, "run_times": {"relaxation_and_ground_state": ["The learned potential PET-MAD, first guess at the structure, which DFT may not use (9 atoms): 17 s on 4 vCPUs (AMD EPYC).", "r²SCAN single point, 4 runs (9 atoms): from 12 s (60 k-points, spin-polarised) to 15 s (192 k-points, spin-polarised, light settings) on 4 vCPUs (AMD EPYC), summing to 52 s.", "r²SCAN single point (9 atoms, 540 k-points): 12 s on 16 vCPUs (AMD EPYC).", "r²SCAN relaxation, 4 runs (9 atoms): from 6 s (100 k-points, 2 steps) to 17 s (540 k-points, 5 steps) on 16 vCPUs (AMD EPYC), summing to 51 s.", "r²SCAN single point with band energies (9 atoms, 288 k-points, bands at 377 k-points): 15 s on 16 vCPUs (AMD EPYC).", "Together these used 25 vCPU-minutes."]}}